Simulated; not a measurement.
{"formula": "Zr2Au6Al", "space_group": "C2/m", "property": "relaxed structure and formation energy", "method": {"name": "r²SCAN", "program": "our DFT code", "known_error": "On alloys and other crystals with few anions or none in our tests, it missed measured formation enthalpies by 0.05 eV per atom and volumes by 1.5% on average. Its competing phases and elements may have used any of our builds. Put on one zero, their energies agreed within 0.13 meV per atom in nine of ten, but about one magnetic run in fifty ended in another state."}, "notes": ["A learned potential took the relaxation's first steps, and DFT finished it. No distortion of lower symmetry was looked for, except any that an order of spins or orbitals brings, so the crystal may be unstable against one.", "The values with spin–orbit coupling rest on a further run, with no atom moved. All the others leave it out. In our tests on six compounds, our DFT code and VASP differed by 0.01 eV per atom on average in the coupling's effect on the formation energy.", "The hull is built from a list of measured and predicted phases of these elements, in the same method. Most of those were relaxed by a learned potential and then loosely by DFT, which in a few left the potential's cell as it was.", "In our tests the cohesive energies of 22 transition metals missed by 0.4 eV per atom on average, and a compound carries its elements' errors in proportion.", "The states at the Fermi level are averaged over about 0.1 eV.", "A label such as Au1 counts that element's sites, in the structure's order.", "The formation energy is relative to ω-Zr (lower in r²SCAN than its usual form), fcc Au and fcc Al.", "Our list of phases has no other structure of this formula, so none was compared."], "values": {"formation_energy_eV_per_atom": -0.52, "energy_above_hull_meV_per_atom": 35, "cohesive_energy_eV_per_atom": 4.47, "band_gap_eV": 0.0, "states_at_fermi_level_per_eV_per_atom": 0.27, "unenhanced_sommerfeld_coefficient_mJ_per_K2_per_mol_of_atoms": 0.63, "density_g_per_cm3": 14.14, "volume_Å3_per_atom": 18.16, "magnetic_order": "none", "formation_energy_with_spin_orbit_eV_per_atom": -0.547, "band_gap_with_spin_orbit_eV": 0.0, "states_at_fermi_level_with_spin_orbit_per_eV_per_atom": 0.26, "dimensions_of_bonding": 3, "is_polar": false, "nearest_neighbours_Å": {"Au–Al": 2.84, "Zr–Au": 2.85}, "neighbours": {"Zr": "10 Au at 2.85 to 3.00 Å, 2 Al at 3.50 Å and 2 Zr at 3.64 Å", "Au1": "3 Al (1 at 2.84, 1 at 2.89 and 1 at 2.91 Å), 5 Au at 2.84 to 2.91 Å and 2 Zr at 2.86 Å", "Au2": "4 Zr at 2.85 to 3.00 Å, 1 Al at 2.87 Å and 5 Au (3 at 2.88, 1 at 2.89 and 1 at 2.99 Å)", "Al": "10 Au at 2.84 to 2.91 Å"}, "lowest_mixture_of_other_formulas": [{"formula": "ZrAu3", "space_group": "Pmmn", "share_of_atoms": 0.646, "formation_energy_eV_per_atom": -0.548, "structure_is_from": "the Materials Project"}, {"formula": "Zr6Au16Al7", "space_group": "Fm-3m", "share_of_atoms": 0.293, "formation_energy_eV_per_atom": -0.586, "structure_is_by_analogy": true}, {"formula": "AuAl2", "space_group": "Fm-3m", "share_of_atoms": 0.061, "formation_energy_eV_per_atom": -0.483, "structure_is_from": "the Materials Project"}], "energy_above_that_mixture_meV_per_atom": 35}, "structure": {"cell": {"a": 4.996, "b": 15.192, "c": 4.944, "beta": 119.42}, "sites": [["Zr", "4g", 0, 0.1629, 0], ["Au", "4i", 0.3313, 0, 0.1706], ["Au", "8j", 0.1695, 0.3363, 0.3343], ["Al", "2c", 0, 0, 0.5]], "relaxed_in": "r²SCAN", "before_relaxation": {"source": "a calculated one from the Alexandria database", "space_group": "C2/m", "cell": {"a": 5.062, "b": 15.26, "c": 4.975, "beta": 119.35}, "sites": [["Zr", "4g", 0, 0.1639, 0], ["Au", "4i", 0.3287, 0, 0.1692], ["Au", "8j", 0.1699, 0.3372, 0.3342], ["Al", "2c", 0, 0, 0.5]]}}, "notes_on_the_results": {"notes": ["No lower state came from starting with parallel spins."]}, "run_times": {"relaxation_and_ground_state": ["The learned potential PET-MAD, first guess at the structure, which DFT may not use (9 atoms): 13 s on 4 vCPUs (AMD EPYC).", "Our DFT code, r²SCAN single point, 4 runs (9 atoms): from 10 s (60 k-points, spin-polarised) to 23 s (192 k-points, spin-polarised, light settings) on 4 vCPUs (AMD EPYC), summing to 64 s.", "Our DFT code, r²SCAN single point (9 atoms, 600 k-points): 13 s on 16 vCPUs (AMD EPYC).", "Our DFT code, r²SCAN relaxation (9 atoms, 256 k-points, 5 steps): 16 s on 16 vCPUs (AMD EPYC).", "Our DFT code, r²SCAN single point with band energies (9 atoms, 320 k-points, bands at 432 k-points): 18 s on 16 vCPUs (AMD EPYC).", "Our DFT code, r²SCAN single point with density of states (9 atoms, 120 k-points, 960-point k-mesh for the density of states): 12 s on 16 vCPUs (AMD EPYC).", "Our DFT code, r²SCAN+SOC single point with density of states (9 atoms, 120 k-points, 960-point k-mesh for the density of states): 38 s on 16 vCPUs (AMD EPYC).", "Together these used 31 vCPU-minutes."]}}